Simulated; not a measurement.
{"step": "PF* → F* + P*", "face": "Ru(0001)", "about": "Part of a network of reactions for the thermal atomic layer deposition of Ru on itself. The slab was cut from the crystal at rev-vdW-DF2's lattice (a = 2.711, c = 4.276 Å), and is 6.4 Å thick, with its lowest 50% of atoms held. In rev-vdW-DF2's tests of this slab with Cl, CO and an adatom, a finer k-mesh than the energies' moved an energy of adsorption by up to 0.01 eV (0.5%), a wider cell (where the site was the same) by 0.01 eV (0.6%), and more held layers by 0.07 eV (3.3%), where the percentages are of those energies' mean size.", "method": "Plane-wave PAW DFT in our DFT code. rev-vdW-DF2 made the structures and vibrations, from starts that learned potentials proposed, and r²SCAN+rVV10, optB88-vdW and RPBE are single points on those structures. optB88-vdW is close kin to rev-vdW-DF2, so their agreement shows little, and RPBE has no dispersion, so it binds large fragments too weakly. A star marks what is adsorbed. Each fragment is alone in its cell on a clean face, where a film that grows is crowded and rough. Energies are electronic, with no zero-point energy unless they say so. The slab is Ru64, with its lowest 32 atoms held, in a cell of 1.02 nm² by 22.5 Å, with a dipole correction. Its k-mesh is 2×2 shifted for structures and 3×3 shifted for energies, which are extrapolated from a Gaussian smearing of 0.2 eV. Each energy had a search for lower electronic states. rev-vdW-DF2's also tested for a magnet, and the other methods have spin only where it found one. Wavenumbers are with the slab held still, so by the reduced mass the stretch of a bond to one of its atoms is too low, by up to about half where that atom is much the lighter. Reactants and products are each at their lowest found, and apart, from runs that aren't among those timed here. Atoms count as bonded within 1.22 times the sum of their covalent radii plus 0.1 Å, and hollows of different stacking aren't told apart.", "search": "The learned potential PET-MAD began 18 scans and 40 guesses with the bonds half made, and refined the lowest, which it also tried at 24 other places. Another learned potential climbed from 32 copies of the lowest tops. DFT tried 3 of the lowest paths, and a lower one may exist. Moves between sites and conformers are taken to be faster than the step. One calculator jumped between all these structures, which is the likely cause of any warning on its trajectory's energy.", "known_errors": ["Against 15 barriers of small molecules on Ru, Rh, Ir and NiAl, derived from measurements (three are those of functionals that match molecular beams, one of them RPBE), the mean absolute error was 0.41 eV (46% of the mean size) in rev-vdW-DF2, 0.50 (55%) in r²SCAN+rVV10, 0.35 (39%) in optB88-vdW and 0.16 (18%) in RPBE. On average rev-vdW-DF2 put the 7 from the gas 0.56 eV (77%) too low, the 5 splittings on the surface 0.29 eV (31%) too low and the 3 recombinations 0.28 eV (22%) too high. In rev-vdW-DF2, 29 differences between them of over 0.2 eV (0.87 on average) were 58% off, and 86% had the right sign. So rev-vdW-DF2 missed our pass mark (0.2 eV and 25%, with differences under 50% off and 85% right in sign). RPBE met it. Trends between faces are barely tested. No measured case had a halogen, a precursor or a large ligand, or was on Mo or a silicide.", "A random 162 steps were searched again on PET-MAD alone, about three times as hard and from another seed. In rev-vdW-DF2 its top was over 0.1 eV lower (about 14% of a typical barrier) in 24, and that much higher in 11. Only 10 of the lower ones were converged saddles that lead to the products, and those were at most 0.5 eV lower.", "As a test of the program alone, VASP made r²SCAN+rVV10 single points on the same structures for 1099 steps of smaller fragments without spin. Its barriers differed from our DFT code's by a mean 0.004 eV (0.6% of their mean size), and by at most 0.03."], "outcome": "The top is a saddle that was converged on DFT's forces, with a negative curvature along its mode. DFT relaxations from its two sides gave the structures before and after it. Those could stop at 0.05 eV/Å, so either may be a shelf and no true minimum.", "top_above_the_reactants_eV": {"rev-vdW-DF2": 0.87, "r²SCAN+rVV10": 0.96, "optB88-vdW": 0.82, "RPBE": 0.98, "range": "0.16 eV, 18% of their mean size (0.14 eV without RPBE)"}, "reaction_energy_eV": {"rev-vdW-DF2": 0.04, "r²SCAN+rVV10": -0.04, "optB88-vdW": -0.01, "RPBE": 0.21, "range": "0.25 eV, of values near zero (0.08 eV without RPBE)", "signs": "differ"}, "rates": {"about": "By transition-state theory, at kT/h over the highest in free energy of the top and the two sides, with no tunnelling, diffusion or count of equivalent paths. Where two fragments meet, a constant is per site, and is to be multiplied by both coverages. The adsorbate's atoms vibrate harmonically on a rigid slab, with imaginary modes and those under 50 cm⁻¹ raised to that, which understates the entropy of what is loosely bound.", "°C": [200, 300, 400], "forward": {"rev-vdW-DF2_zero_point_change_to_the_top_eV": -0.04, "rev-vdW-DF2_prefactor_over_the_top_at_300_°C_per_s": "8.3e+12", "log10_rate_constant_per_s": {"rev-vdW-DF2": [4.0, 5.6, 6.7], "r²SCAN+rVV10": [3.0, 4.8, 6.0], "optB88-vdW": [4.6, 6.1, 7.1], "RPBE": [2.9, 4.7, 5.9], "range": [1.7, 1.4, 1.2], "range_without_RPBE": [1.6, 1.3, 1.1]}}, "backward": {"rev-vdW-DF2_zero_point_change_to_the_top_eV": -0.01, "rev-vdW-DF2_prefactor_over_the_top_at_300_°C_per_s": "7.6e+12", "log10_rate_constant_per_s": {"rev-vdW-DF2": [4.2, 5.7, 6.8], "r²SCAN+rVV10": [2.3, 4.2, 5.5], "optB88-vdW": [4.2, 5.7, 6.8], "RPBE": [4.8, 6.3, 7.3], "range": [2.5, 2.1, 1.8], "range_without_RPBE": [1.9, 1.5, 1.3]}}}, "in_rev-vdW-DF2": {"apart": {"PF*": "P to 3 Ru", "F*": "F to 3 Ru", "P*": "P to 3 Ru"}, "along_the_path": {"before": {"eV_against_the_top_on_the_structures_mesh": -0.83, "parting_F1–P2_Å": 1.6, "bonded": "P to 3 Ru"}, "top": {"eV_against_the_top_on_the_structures_mesh": 0.0, "parting_F1–P2_Å": 2.16, "bonded": "F to 1 Ru; P to 3 Ru"}, "after": {"eV_against_the_top_on_the_structures_mesh": -0.64, "parting_F1–P2_Å": 3.39, "bonded": "F to 3 Ru; P to 3 Ru"}}, "at_the_top": {"bonds_to_the_slab_Å": {"F1–Ru(s)": [2.09], "P2–Ru(s)": [2.26, 2.26, 2.56]}, "own_bonds_Å": {"F1–P2": 2.16}, "bader_charge_e": -0.47, "bader_charges_e": {"F1": -0.63, "P2": 0.16}, "work_function_eV": {"clean": 5.3, "with_it": 5.51}, "d_band_centre_of_the_bonded_atoms_when_clean_eV": -1.46, "largest_move_of_a_slab_atom_Å": 0.14, "wavenumbers_cm-1": "139i 91 94 261 329 386", "structure_Å": "F1 0.00 0.00 2.14; P2 -1.83 1.06 1.71; Ru(s) -0.14 0.08 0.06; Ru(s) -1.54 2.58 0.06; Ru(s) -3.01 0.04 0.06"}}, "run_times": ["a search for a fragment's poses with the learned potential PET-MAD (66 atoms): 92 s on 16 vCPUs (AMD EPYC).", "a search for a step's saddles with the learned potential PET-MAD (66 atoms): 757 s on 16 vCPUs (AMD EPYC).", "rev-vdW-DF2 search for a saddle and its ends in our DFT code, with the learned potential PET-MAD choosing the steps, 2 runs (66 atoms): 438 to 628 s each on 16 vCPUs (AMD EPYC).", "rev-vdW-DF2 relaxation of a slab in our DFT code (64 atoms): 29 s on 16 vCPUs (AMD EPYC).", "rev-vdW-DF2 single point on a slab in our DFT code, with a search for lower electronic states, 3 runs (64 to 66 atoms): 16 to 310 s each on 16 vCPUs (AMD EPYC).", "r²SCAN+rVV10 single point on a slab in our DFT code, with a search for lower electronic states, 2 runs (64 to 66 atoms): 130 to 166 s each on 16 vCPUs (AMD EPYC).", "optB88-vdW single point on a slab in our DFT code, with a search for lower electronic states, 2 runs (64 to 66 atoms): 32 to 62 s each on 16 vCPUs (AMD EPYC).", "RPBE single point on a slab in our DFT code, with a search for lower electronic states, 2 runs (64 to 66 atoms): 24 to 47 s each on 16 vCPUs (AMD EPYC).", "searches for saddles and their ends with a learned potential, and not DFT (66 atoms): 19 s on one shared H100.", "rev-vdW-DF2 force constants of an adsorbate by finite differences in our DFT code (66 atoms): 177 s on 16 vCPUs (AMD EPYC)."]}